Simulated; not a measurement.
{"formula": "Ba2CaF6", "space_group": "Immm", "property": "band gap", "method": {"name": "HSE06, without phonons or spin–orbit coupling, but for the values that name the coupling", "program": "dft"}, "notes": ["HSE06's band edges were sought on its k-mesh, at points where the ground state's bands lie at or near their edges, and where its own levels pointed to a narrower gap. So a place that symmetry doesn't fix is usually taken from those bands, and is only rough.", "Coordinates of k are in the reciprocal axes of the conventional cell."], "values": {"band_gap_eV": 8.66, "gap_type": "indirect", "valence_top_at": "near k = (0.4, 0, 1)", "conduction_bottom_at": "Γ", "least_direct_gap_eV": 8.72, "least_direct_gap_at": "Γ", "band_gap_with_spin_orbit_eV": 8.65}, "structure": {"cell": {"a": 4.219, "b": 5.993, "c": 12.493}, "sites": [["Ba", "4i", 0, 0, 0.3368], ["Ca", "2a", 0, 0, 0], ["F", "4h", 0, 0.278, 0.5], ["F", "8l", 0, 0.2347, 0.1536]], "relaxed_in": "r²SCAN", "starting_structure": "a calculated one from the Alexandria database"}, "ground_state": {"method": "r²SCAN", "program": "dft", "energy_above_hull_meV_per_atom": 43, "band_gap_eV": 7.29, "magnetic_order": "none"}, "notes_on_the_results": {"notes": ["The gap with spin–orbit coupling is HSE06's, less the 0.01 eV that the coupling takes from the gap in r²SCAN on this structure."], "on_the_method": {"known_error": "In our tests on 19 halides to which it gave over 6 eV, HSE06 was 2 eV narrower than the measured gap on average."}}, "run_times": {"this_property": ["HSE06 single point with band energies (9 atoms, 48 k-points, bands at 6 k-points): 12 s on 16 vCPUs (AMD EPYC).", "r²SCAN+SOC single point with band energies (9 atoms, 64 k-points, with a search for the band edges over many further k-points): 14 s on 16 vCPUs (AMD EPYC).", "Together these used 6.9 vCPU-minutes.", "Of these, the runs added for a study of the band edges with spin–orbit coupling (methods run: r²SCAN+SOC) used 3.7 vCPU-minutes.", "A calculation may also rest on runs that weren't added for it."]}}